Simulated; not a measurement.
{"material": "amorphous Si₀.₈P₀.₂O₂.₁ on 4H-SiC", "family": "amorphous insulators on GaN and silicon carbide", "design": {"channel": "4H-SiC", "host": "Si", "guest": "P", "share": 0.2, "nitrogen": 0}, "what": "one periodic stack of amorphous Si₀.₈P₀.₂O₂.₁ and 4H-SiC(0001), with two interfaces", "formula": "C120H24O75P6Si144", "method": "Quenched from the melt with the learned potential PET-MAD, and partly relaxed in r²SCAN with the channel's inner planes held. The barriers use this stack's line-up, HSE06 edges for the channel, and dielectric-dependent PBE0 edges for the vibrating glass. The channel is two mirrored halves, whose backs are capped with hydrogen and face each other across a gap.", "check_against_measurements": {"summary": "Barriers for holes were compared with 18 photoemission values from three groups, mostly of simple oxides on GaN. A change of insulator within one group's values was 0.63 eV off, against 1.03 eV for predicting no change, but among the metal oxides alone it was hardly better than predicting no change. Barriers for electrons failed the same check (1.6 eV off, no better than no change), and oxynitrides, the interface's own dipole and the other properties are unchecked.", "properties": {"barrier for holes": {"bar": "missed, with an error in a change of 0.63 eV, where 0.5 was allowed and predicting no change gives 1.03", "least_change_taken_as_resolved": "0.65 eV"}}, "failed": {"barrier for electrons": "an error in a change of 1.63 eV, against a bar of 0.50 and 1.60 for predicting no change"}}, "known_limit": "Against 12 measured cases on GaN and SiC, ten of this method's conduction edges were within about 0.8 eV, as often high as low. MgO's was about 3 eV too low, and that of an oxide of Al and Ti 1.5 eV too high. So a change in the barrier for electrons between insulators was no better than predicting none.", "caveats": ["By our own rule, a cell is partly crystallised if its cations' strongest Bragg peak is over half a perfect crystal's. Glassy ones have 0.15 to 0.4 of it, and some lie between.", "The hybrid's gaps of these glasses can miss those of real films by about 2 eV either way. Silica's is 9.9 eV against a measured 8.9 (Afanas'ev and Stesmans, 2000), and MgO's barriers on GaN are 2.3 eV for holes and 0.1 for electrons, against a measured 1.2 and 2.8 (Supardan and colleagues, 2019)."], "against_photoemission": "This very pair wasn't compared. In the check's SiO₂ on 4H-SiC, the insulator's conduction edge over the channel's valence edge is 0.13 eV above one group's measured value, and the barrier for holes is 0.88 eV above one group's measured value. This design may miss by another amount.", "quench_ps": 13.8, "partly_crystallised": false, "strongest_bragg_peak_of_the_cations": 0.276, "barriers_ev": {"electrons": 4.99, "holes": 1.101}, "r2scan_gap_at_one_k_point_ev": 0.668, "largest_force_left_ev_angstrom": 0.138, "structure_from_learned_potential": {"lattice_angstrom": [[9.228, 5.328, 0.0], [-9.228, 5.328, 0.0], [0.0, 0.0, 45.022]], "sites_fractional": [["Si", 0.0022, 0.4974, 0.6095], ["Si", 0.1616, 0.8315, 0.6075], ["Si", 0.9966, 0.9934, 0.6072], ["Si", 0.1612, 0.3269, 0.6077], ["Si", 0.3365, 0.6788, 0.6084], ["Si", 0.3227, 0.1638, 0.6104], ["Si", 0.4923, 0.5064, 0.6126], ["Si", 0.6661, 0.8361, 0.6074], ["Si", 0.5021, 0.0046, 0.605], ["Si", 0.6627, 0.3342, 0.6075], ["Si", 0.8326, 0.6661, 0.6078], ["Si", 0.8313, 0.1686, 0.6072], ["C", 0.1657, 0.667, 0.5951], ["C", 0.3317, 0.0013, 0.5958], ["C", 0.1623, 0.1624, 0.5935], ["C", 0.3287, 0.5034, 0.5965], ["C", 0.5019, 0.8378, 0.5926], ["C", 0.4932, 0.336, 0.5976], ["C", 0.6629, 0.6656, 0.5962], ["C", 0.8332, 0.0015, 0.5949], ["C", 0.6659, 0.1702, 0.5927], ["C", 0.8333, 0.4988, 0.5956], ["C", 0.997, 0.8303, 0.5924], ["C", 0.9984, 0.332, 0.5942], ["Si", 0.1662, 0.6663, 0.5528], ["Si", 0.3327, 0.0006, 0.5528], ["Si", 0.166, 0.1657, 0.5522], ["Si", 0.3329, 0.5008, 0.5534], ["Si", 0.5003, 0.8339, 0.5516], ["Si", 0.4981, 0.3343, 0.5538], ["Si", 0.6654, 0.6658, 0.5532], ["Si", 0.8335, 0.0003, 0.5525], ["Si", 0.6667, 0.1673, 0.5516], ["Si", 0.8338, 0.4999, 0.5529], ["Si", 0.9995, 0.8327, 0.5517], ["Si", 0.9998, 0.3332, 0.5524], ["C", 0.1667, 0.5, 0.5389], ["C", 0.3333, 0.8333, 0.5389], ["C", 0.1667, 1.0, 0.5389], ["C", 0.3333, 0.3333, 0.5389], ["C", 0.5, 0.6667, 0.5389], ["C", 0.5, 0.1667, 0.5389], ["C", 0.6667, 0.5, 0.5389], ["C", 0.8333, 0.8333, 0.5389], ["C", 0.6667, 1.0, 0.5389], ["C", 0.8333, 0.3333, 0.5389], ["C", 0.0, 0.6667, 0.5389], ["C", 0.0, 0.1667, 0.5389], ["Si", 0.1667, 0.5, 0.4968], ["Si", 0.3333, 0.8333, 0.4968], ["Si", 0.1667, 1.0, 0.4968], ["Si", 0.3333, 0.3333, 0.4968], ["Si", 0.5, 0.6667, 0.4968], ["Si", 0.5, 0.1667, 0.4968], ["Si", 0.6667, 0.5, 0.4968], ["Si", 0.8333, 0.8333, 0.4968], ["Si", 0.6667, 1.0, 0.4968], ["Si", 0.8333, 0.3333, 0.4968], ["Si", 0.0, 0.6667, 0.4968], ["Si", 0.0, 0.1667, 0.4968], ["C", 0.1667, 0.6667, 0.4828], ["C", 0.3333, 0.0, 0.4828], ["C", 0.1667, 0.1667, 0.4828], ["C", 0.3333, 0.5, 0.4828], ["C", 0.5, 0.8333, 0.4828], ["C", 0.5, 0.3333, 0.4828], ["C", 0.6667, 0.6667, 0.4828], ["C", 0.8333, 0.0, 0.4828], ["C", 0.6667, 0.1667, 0.4828], ["C", 0.8333, 0.5, 0.4828], ["C", 0.0, 0.8333, 0.4828], ["C", 0.0, 0.3333, 0.4828], ["Si", 0.1667, 0.6667, 0.4409], ["Si", 0.3333, 0.0, 0.4409], ["Si", 0.1667, 0.1667, 0.4409], ["Si", 0.3333, 0.5, 0.4409], ["Si", 0.5, 0.8333, 0.4409], ["Si", 0.5, 0.3333, 0.4409], ["Si", 0.6667, 0.6667, 0.4409], ["Si", 0.8333, 0.0, 0.4409], ["Si", 0.6667, 0.1667, 0.4409], ["Si", 0.8333, 0.5, 0.4409], ["Si", 0.0, 0.8333, 0.4409], ["Si", 0.0, 0.3333, 0.4409], ["C", 1.0, 0.5, 0.427], ["C", 0.1667, 0.8333, 0.427], ["C", 0.0, 0.0, 0.427], ["C", 0.1667, 0.3333, 0.427], ["C", 0.3333, 0.6667, 0.427], ["C", 0.3333, 0.1667, 0.427], ["C", 0.5, 0.5, 0.427], ["C", 0.6667, 0.8333, 0.427], ["C", 0.5, 1.0, 0.427], ["C", 0.6667, 0.3333, 0.427], ["C", 0.8333, 0.6667, 0.427], ["C", 0.8333, 0.1667, 0.427], ["Si", 1.0, 0.5, 0.385], ["Si", 0.1667, 0.8333, 0.385], ["Si", 0.0, 0.0, 0.385], ["Si", 0.1667, 0.3333, 0.385], ["Si", 0.3333, 0.6667, 0.385], ["Si", 0.3333, 0.1667, 0.385], ["Si", 0.5, 0.5, 0.385], ["Si", 0.6667, 0.8333, 0.385], ["Si", 0.5, 1.0, 0.385], ["Si", 0.6667, 0.3333, 0.385], ["Si", 0.8333, 0.6667, 0.385], ["Si", 0.8333, 0.1667, 0.385], ["C", 0.1667, 0.6667, 0.371], ["C", 0.3333, 0.0, 0.371], ["C", 0.1667, 0.1667, 0.371], ["C", 0.3333, 0.5, 0.371], ["C", 0.5, 0.8333, 0.371], ["C", 0.5, 0.3333, 0.371], ["C", 0.6667, 0.6667, 0.371], ["C", 0.8333, 0.0, 0.371], ["C", 0.6667, 0.1667, 0.371], ["C", 0.8333, 0.5, 0.371], ["C", 0.0, 0.8333, 0.371], ["C", 0.0, 0.3333, 0.371], ["H", 0.1667, 0.6667, 0.3472], ["H", 0.3333, 0.0, 0.3472], ["H", 0.1667, 0.1667, 0.3472], ["H", 0.3333, 0.5, 0.3472], ["H", 0.5, 0.8333, 0.3472], ["H", 0.5, 0.3333, 0.3472], ["H", 0.6667, 0.6667, 0.3472], ["H", 0.8333, 0.0, 0.3472], ["H", 0.6667, 0.1667, 0.3472], ["H", 0.8333, 0.5, 0.3472], ["H", 0.0, 0.8333, 0.3472], ["H", 0.0, 0.3333, 0.3472], ["Si", 0.016, 0.5118, 0.9976], ["Si", 0.1681, 0.8337, 0.0006], ["Si", 0.004, 0.008, 0.0007], ["Si", 0.1764, 0.34, 0.9985], ["Si", 0.3327, 0.6736, 0.0012], ["Si", 0.3313, 0.1629, 0.0007], ["Si", 0.4966, 0.5023, 0.0008], ["Si", 0.6733, 0.8321, 0.9985], ["Si", 0.4999, 0.0025, 1.0], ["Si", 0.6698, 0.3365, 0.0071], ["Si", 0.8315, 0.6675, 0.0002], ["Si", 0.8365, 0.1725, 0.9967], ["C", 0.1686, 0.6715, 0.0164], ["C", 0.3344, 0.0007, 0.0149], ["C", 0.1707, 0.1721, 0.0145], ["C", 0.3343, 0.5051, 0.0146], ["C", 0.5074, 0.8378, 0.0128], ["C", 0.5007, 0.3345, 0.0134], ["C", 0.6659, 0.6658, 0.0144], ["C", 0.8337, 0.0045, 0.0126], ["C", 0.6703, 0.1694, 0.0135], ["C", 0.8394, 0.5032, 0.0125], ["C", 0.9993, 0.8359, 0.0131], ["C", 0.0045, 0.3365, 0.0111], ["Si", 0.1669, 0.6671, 0.0567], ["Si", 0.333, 0.9993, 0.0562], ["Si", 0.1671, 0.1677, 0.0561], ["Si", 0.3329, 0.5009, 0.0561], ["Si", 0.5015, 0.834, 0.0554], ["Si", 0.4995, 0.3334, 0.0566], ["Si", 0.6662, 0.6672, 0.0561], ["Si", 0.8331, 0.0011, 0.0553], ["Si", 0.6677, 0.1664, 0.0564], ["Si", 0.8355, 0.5013, 0.0561], ["Si", 0.9998, 0.8339, 0.0556], ["Si", 0.0014, 0.3339, 0.0546], ["C", 0.1667, 0.5, 0.0698], ["C", 0.3333, 0.8333, 0.0698], ["C", 0.1667, 1.0, 0.0698], ["C", 0.3333, 0.3333, 0.0698], ["C", 0.5, 0.6667, 0.0698], ["C", 0.5, 0.1667, 0.0698], ["C", 0.6667, 0.5, 0.0698], ["C", 0.8333, 0.8333, 0.0698], ["C", 0.6667, 1.0, 0.0698], ["C", 0.8333, 0.3333, 0.0698], ["C", 0.0, 0.6667, 0.0698], ["C", 0.0, 0.1667, 0.0698], ["Si", 0.1667, 0.5, 0.1118], ["Si", 0.3333, 0.8333, 0.1118], ["Si", 0.1667, 1.0, 0.1118], ["Si", 0.3333, 0.3333, 0.1118], ["Si", 0.5, 0.6667, 0.1118], ["Si", 0.5, 0.1667, 0.1118], ["Si", 0.6667, 0.5, 0.1118], ["Si", 0.8333, 0.8333, 0.1118], ["Si", 0.6667, 1.0, 0.1118], ["Si", 0.8333, 0.3333, 0.1118], ["Si", 0.0, 0.6667, 0.1118], ["Si", 0.0, 0.1667, 0.1118], ["C", 0.1667, 0.6667, 0.1259], ["C", 0.3333, 0.0, 0.1259], ["C", 0.1667, 0.1667, 0.1259], ["C", 0.3333, 0.5, 0.1259], ["C", 0.5, 0.8333, 0.1259], ["C", 0.5, 0.3333, 0.1259], ["C", 0.6667, 0.6667, 0.1259], ["C", 0.8333, 0.0, 0.1259], ["C", 0.6667, 0.1667, 0.1259], ["C", 0.8333, 0.5, 0.1259], ["C", 0.0, 0.8333, 0.1259], ["C", 0.0, 0.3333, 0.1259], ["Si", 0.1667, 0.6667, 0.1678], ["Si", 0.3333, 0.0, 0.1678], ["Si", 0.1667, 0.1667, 0.1678], ["Si", 0.3333, 0.5, 0.1678], ["Si", 0.5, 0.8333, 0.1678], ["Si", 0.5, 0.3333, 0.1678], ["Si", 0.6667, 0.6667, 0.1678], ["Si", 0.8333, 0.0, 0.1678], ["Si", 0.6667, 0.1667, 0.1678], ["Si", 0.8333, 0.5, 0.1678], ["Si", 0.0, 0.8333, 0.1678], ["Si", 0.0, 0.3333, 0.1678], ["C", 1.0, 0.5, 0.1816], ["C", 0.1667, 0.8333, 0.1816], ["C", 0.0, 0.0, 0.1816], ["C", 0.1667, 0.3333, 0.1816], ["C", 0.3333, 0.6667, 0.1816], ["C", 0.3333, 0.1667, 0.1816], ["C", 0.5, 0.5, 0.1816], ["C", 0.6667, 0.8333, 0.1816], ["C", 0.5, 1.0, 0.1816], ["C", 0.6667, 0.3333, 0.1816], ["C", 0.8333, 0.6667, 0.1816], ["C", 0.8333, 0.1667, 0.1816], ["Si", 1.0, 0.5, 0.2237], ["Si", 0.1667, 0.8333, 0.2237], ["Si", 0.0, 0.0, 0.2237], ["Si", 0.1667, 0.3333, 0.2237], ["Si", 0.3333, 0.6667, 0.2237], ["Si", 0.3333, 0.1667, 0.2237], ["Si", 0.5, 0.5, 0.2237], ["Si", 0.6667, 0.8333, 0.2237], ["Si", 0.5, 1.0, 0.2237], ["Si", 0.6667, 0.3333, 0.2237], ["Si", 0.8333, 0.6667, 0.2237], ["Si", 0.8333, 0.1667, 0.2237], ["C", 0.1667, 0.6667, 0.2377], ["C", 0.3333, 0.0, 0.2377], ["C", 0.1667, 0.1667, 0.2377], ["C", 0.3333, 0.5, 0.2377], ["C", 0.5, 0.8333, 0.2377], ["C", 0.5, 0.3333, 0.2377], ["C", 0.6667, 0.6667, 0.2377], ["C", 0.8333, 0.0, 0.2377], ["C", 0.6667, 0.1667, 0.2377], ["C", 0.8333, 0.5, 0.2377], ["C", 0.0, 0.8333, 0.2377], ["C", 0.0, 0.3333, 0.2377], ["H", 0.1667, 0.6667, 0.2615], ["H", 0.3333, 0.0, 0.2615], ["H", 0.1667, 0.1667, 0.2615], ["H", 0.3333, 0.5, 0.2615], ["H", 0.5, 0.8333, 0.2615], ["H", 0.5, 0.3333, 0.2615], ["H", 0.6667, 0.6667, 0.2615], ["H", 0.8333, 0.0, 0.2615], ["H", 0.6667, 0.1667, 0.2615], ["H", 0.8333, 0.5, 0.2615], ["H", 0.0, 0.8333, 0.2615], ["H", 0.0, 0.3333, 0.2615], ["O", 0.6423, 0.6275, 0.9198], ["Si", 0.0792, 0.4853, 0.6784], ["O", 0.2155, 0.97, 0.8163], ["O", 0.3216, 0.6893, 0.9664], ["Si", 0.7625, 0.5848, 0.7495], ["O", 0.4762, 0.5064, 0.815], ["Si", 0.9964, 0.8218, 0.6573], ["Si", 0.2039, 0.7126, 0.945], ["O", 0.3728, 0.2188, 0.7924], ["O", 0.0242, 0.4975, 0.8714], ["O", 0.0008, 0.8102, 0.6926], ["Si", 0.5191, 0.8589, 0.6585], ["O", 0.3536, 0.5591, 0.9238], ["O", 0.4553, 0.7145, 0.8204], ["O", 0.2089, 0.3517, 0.9622], ["O", 0.8522, 0.6803, 0.6439], ["Si", 0.8187, 0.6664, 0.8523], ["P", 0.0077, 0.3508, 0.8822], ["P", 0.9986, 0.6884, 0.7138], ["Si", 0.6443, 0.0397, 0.7132], ["O", 0.6104, 0.7823, 0.7507], ["O", 0.6344, 0.0414, 0.9164], ["O", 0.6999, 0.8166, 0.9622], ["O", 0.0595, 0.2214, 0.7416], ["Si", 0.8949, 0.5291, 0.8034], ["O", 0.0594, 0.6108, 0.694], ["Si", 0.3591, 0.5542, 0.803], ["Si", 0.7542, 0.8327, 0.7708], ["O", 0.7925, 0.5354, 0.8295], ["O", 0.3257, 0.3327, 0.6879], ["P", 0.3725, 0.9326, 0.7383], ["O", 0.7131, 0.7764, 0.8042], ["O", 0.471, 0.601, 0.7076], ["Si", 0.0264, 0.124, 0.7715], ["P", 0.2695, 0.0668, 0.7872], ["O", 0.1261, 0.348, 0.8977], ["O", 0.1482, 0.2934, 0.643], ["O", 0.3246, 0.1551, 0.9653], ["O", 0.336, 0.9895, 0.7115], ["O", 0.1732, 0.8295, 0.9649], ["O", 0.8379, 0.7559, 0.7568], ["O", 0.5325, 0.017, 0.6435], ["O", 0.5545, 0.0321, 0.7421], ["O", 0.1493, 0.7736, 0.8598], ["Si", 0.4745, 0.9961, 0.9293], ["O", 0.6724, 0.6761, 0.856], ["O", 0.3237, 0.9807, 0.7683], ["O", 0.807, 0.5005, 0.7726], ["O", 0.0147, 0.4838, 0.6451], ["O", 0.1408, 0.8274, 0.6434], ["Si", 0.9793, 0.1874, 0.71], ["O", 0.4754, 0.5279, 0.6486], ["O", 0.9751, 0.2715, 0.8511], ["O", 0.0136, 0.034, 0.9655], ["O", 0.4291, 0.1131, 0.9167], ["O", 0.3682, 0.7386, 0.6435], ["O", 0.5073, 0.026, 0.9649], ["O", 0.1987, 0.4796, 0.8165], ["Si", 0.0956, 0.8135, 0.8291], ["O", 0.9905, 0.9621, 0.6433], ["Si", 0.0354, 0.3446, 0.8183], ["O", 0.0508, 0.547, 0.9633], ["O", 0.3647, 0.3273, 0.9221], ["O", 0.8086, 0.0693, 0.7141], ["O", 0.0708, 0.7442, 0.7419], ["O", 0.8947, 0.8338, 0.926], ["Si", 0.0433, 0.6513, 0.8837], ["O", 0.8577, 0.0033, 0.77], ["O", 0.8622, 0.2793, 0.9012], ["O", 0.949, 0.8171, 0.8379], ["O", 0.3399, 0.7813, 0.741], ["O", 0.6502, 0.8451, 0.6435], ["Si", 0.8036, 0.1419, 0.9244], ["O", 0.9892, 0.3324, 0.6953], ["O", 0.6581, 0.3111, 0.6437], ["O", 0.0426, 0.2198, 0.7998], ["O", 0.3469, 0.8367, 0.9238], ["O", 0.6611, 0.1751, 0.6924], ["O", 0.9009, 0.0699, 0.9164], ["O", 0.0485, 0.6819, 0.8053], ["Si", 0.6754, 0.1824, 0.6579], ["O", 0.1544, 0.0604, 0.9165], ["O", 0.0609, 0.1255, 0.6886], ["O", 0.8109, 0.1728, 0.6435], ["P", 0.7488, 0.7236, 0.941], ["O", 0.4776, 0.4886, 0.965], ["O", 0.8846, 0.6386, 0.8823], ["Si", 0.3176, 0.1597, 0.9294], ["Si", 0.3823, 0.5003, 0.6804], ["O", 0.2858, 0.149, 0.6463], ["O", 0.0945, 0.6669, 0.9167], ["Si", 0.5841, 0.6732, 0.8266], ["O", 0.8044, 0.6494, 0.9643], ["O", 0.123, 0.0438, 0.7725], ["O", 0.5904, 0.5246, 0.7472], ["O", 0.8307, 0.5758, 0.7167], ["O", 0.8247, 0.1796, 0.9604], ["O", 0.926, 0.3953, 0.8059], ["O", 0.3649, 0.549, 0.7666], ["P", 0.3497, 0.4427, 0.9408], ["Si", 0.2004, 0.2113, 0.6672], ["O", 0.5509, 0.8939, 0.6924], ["Si", 0.5003, 0.6119, 0.7434], ["Si", 0.9965, 0.0071, 0.9302], ["O", 0.2452, 0.5256, 0.6767]]}, "structure_after_r2scan": {"lattice_angstrom": [[9.228, 5.328, 0.0], [-9.228, 5.328, 0.0], [0.0, 0.0, 45.022]], "sites_fractional": [["Si", 0.0047, 0.4965, 0.611], ["Si", 0.1615, 0.8294, 0.608], ["Si", 0.9965, 0.9915, 0.6078], ["Si", 0.162, 0.3251, 0.6082], ["Si", 0.3366, 0.6762, 0.6087], ["Si", 0.3234, 0.1618, 0.6102], ["Si", 0.4933, 0.5034, 0.612], ["Si", 0.666, 0.8336, 0.6074], ["Si", 0.5019, 0.0016, 0.6056], ["Si", 0.6627, 0.3311, 0.6084], ["Si", 0.8325, 0.6642, 0.6082], ["Si", 0.8315, 0.1669, 0.6078], ["C", 0.1658, 0.6653, 0.5953], ["C", 0.3319, 0.999, 0.596], ["C", 0.1623, 0.1608, 0.5937], ["C", 0.3289, 0.5012, 0.5964], ["C", 0.5018, 0.8358, 0.5927], ["C", 0.4945, 0.3338, 0.5975], ["C", 0.6636, 0.6639, 0.5959], ["C", 0.8333, 0.0001, 0.5951], ["C", 0.6656, 0.1677, 0.5931], ["C", 0.834, 0.4966, 0.5964], ["C", 0.9971, 0.8288, 0.5927], ["C", 0.999, 0.3311, 0.5949], ["Si", 0.1661, 0.6658, 0.5531], ["Si", 0.3328, 0.0001, 0.553], ["Si", 0.1658, 0.1653, 0.5525], ["Si", 0.3326, 0.5004, 0.5536], ["Si", 0.5002, 0.8336, 0.5518], ["Si", 0.4985, 0.3338, 0.5539], ["Si", 0.6657, 0.6656, 0.5533], ["Si", 0.8338, 0.0003, 0.5528], ["Si", 0.6667, 0.1669, 0.5519], ["Si", 0.8341, 0.4994, 0.5535], ["Si", 0.9995, 0.8325, 0.552], ["Si", 0.9999, 0.3331, 0.5529], ["C", 0.1667, 0.5, 0.5389], ["C", 0.3333, 0.8333, 0.5389], ["C", 0.1667, 1.0, 0.5389], ["C", 0.3333, 0.3333, 0.5389], ["C", 0.5, 0.6667, 0.5389], ["C", 0.5, 0.1667, 0.5389], ["C", 0.6667, 0.5, 0.5389], ["C", 0.8333, 0.8333, 0.5389], ["C", 0.6667, 1.0, 0.5389], ["C", 0.8333, 0.3333, 0.5389], ["C", 0.0, 0.6667, 0.5389], ["C", 0.0, 0.1667, 0.5389], ["Si", 0.1667, 0.5, 0.4968], ["Si", 0.3333, 0.8333, 0.4968], ["Si", 0.1667, 1.0, 0.4968], ["Si", 0.3333, 0.3333, 0.4968], ["Si", 0.5, 0.6667, 0.4968], ["Si", 0.5, 0.1667, 0.4968], ["Si", 0.6667, 0.5, 0.4968], ["Si", 0.8333, 0.8333, 0.4968], ["Si", 0.6667, 1.0, 0.4968], ["Si", 0.8333, 0.3333, 0.4968], ["Si", 0.0, 0.6667, 0.4968], ["Si", 0.0, 0.1667, 0.4968], ["C", 0.1667, 0.6667, 0.4828], ["C", 0.3333, 0.0, 0.4828], ["C", 0.1667, 0.1667, 0.4828], ["C", 0.3333, 0.5, 0.4828], ["C", 0.5, 0.8333, 0.4828], ["C", 0.5, 0.3333, 0.4828], ["C", 0.6667, 0.6667, 0.4828], ["C", 0.8333, 0.0, 0.4828], ["C", 0.6667, 0.1667, 0.4828], ["C", 0.8333, 0.5, 0.4828], ["C", 0.0, 0.8333, 0.4828], ["C", 0.0, 0.3333, 0.4828], ["Si", 0.1667, 0.6667, 0.4409], ["Si", 0.3333, 0.0, 0.4409], ["Si", 0.1667, 0.1667, 0.4409], ["Si", 0.3333, 0.5, 0.4409], ["Si", 0.5, 0.8333, 0.4409], ["Si", 0.5, 0.3333, 0.4409], ["Si", 0.6667, 0.6667, 0.4409], ["Si", 0.8333, 0.0, 0.4409], ["Si", 0.6667, 0.1667, 0.4409], ["Si", 0.8333, 0.5, 0.4409], ["Si", 0.0, 0.8333, 0.4409], ["Si", 0.0, 0.3333, 0.4409], ["C", 1.0, 0.5, 0.427], ["C", 0.1667, 0.8333, 0.427], ["C", 0.0, 0.0, 0.427], ["C", 0.1667, 0.3333, 0.427], ["C", 0.3333, 0.6667, 0.427], ["C", 0.3333, 0.1667, 0.427], ["C", 0.5, 0.5, 0.427], ["C", 0.6667, 0.8333, 0.427], ["C", 0.5, 1.0, 0.427], ["C", 0.6667, 0.3333, 0.427], ["C", 0.8333, 0.6667, 0.427], ["C", 0.8333, 0.1667, 0.427], ["Si", 1.0, 0.5, 0.385], ["Si", 0.1667, 0.8333, 0.385], ["Si", 0.0, 0.0, 0.385], ["Si", 0.1667, 0.3333, 0.385], ["Si", 0.3333, 0.6667, 0.385], ["Si", 0.3333, 0.1667, 0.385], ["Si", 0.5, 0.5, 0.385], ["Si", 0.6667, 0.8333, 0.385], ["Si", 0.5, 1.0, 0.385], ["Si", 0.6667, 0.3333, 0.385], ["Si", 0.8333, 0.6667, 0.385], ["Si", 0.8333, 0.1667, 0.385], ["C", 0.1667, 0.6667, 0.371], ["C", 0.3333, 0.0, 0.371], ["C", 0.1667, 0.1667, 0.371], ["C", 0.3333, 0.5, 0.371], ["C", 0.5, 0.8333, 0.371], ["C", 0.5, 0.3333, 0.371], ["C", 0.6667, 0.6667, 0.371], ["C", 0.8333, 0.0, 0.371], ["C", 0.6667, 0.1667, 0.371], ["C", 0.8333, 0.5, 0.371], ["C", 0.0, 0.8333, 0.371], ["C", 0.0, 0.3333, 0.371], ["H", 0.1667, 0.6667, 0.3472], ["H", 0.3333, 0.0, 0.3472], ["H", 0.1667, 0.1667, 0.3472], ["H", 0.3333, 0.5, 0.3472], ["H", 0.5, 0.8333, 0.3472], ["H", 0.5, 0.3333, 0.3472], ["H", 0.6667, 0.6667, 0.3472], ["H", 0.8333, 0.0, 0.3472], ["H", 0.6667, 0.1667, 0.3472], ["H", 0.8333, 0.5, 0.3472], ["H", 0.0, 0.8333, 0.3472], ["H", 0.0, 0.3333, 0.3472], ["Si", 0.014, 0.5086, 0.9977], ["Si", 0.1669, 0.8308, 0.0002], ["Si", 0.0035, 0.0056, 0.0005], ["Si", 0.1757, 0.3376, 0.9985], ["Si", 0.3315, 0.6706, 0.001], ["Si", 0.3305, 0.1605, 0.0006], ["Si", 0.4958, 0.5008, 0.0008], ["Si", 0.6735, 0.8295, 0.9984], ["Si", 0.4989, 1.0, 0.9998], ["Si", 0.6686, 0.3342, 0.0068], ["Si", 0.8297, 0.6635, 0.0005], ["Si", 0.8359, 0.169, 0.9964], ["C", 0.1679, 0.6693, 0.0164], ["C", 0.3334, 0.9982, 0.0147], ["C", 0.1701, 0.1697, 0.0145], ["C", 0.3335, 0.5031, 0.0148], ["C", 0.5068, 0.8353, 0.0125], ["C", 0.4996, 0.3328, 0.0134], ["C", 0.6651, 0.6636, 0.0146], ["C", 0.8335, 0.0021, 0.0126], ["C", 0.6697, 0.1672, 0.0133], ["C", 0.8384, 0.5005, 0.0129], ["C", 0.9984, 0.8334, 0.0129], ["C", 0.0034, 0.3337, 0.011], ["Si", 0.1669, 0.6669, 0.0565], ["Si", 0.3326, 0.9986, 0.056], ["Si", 0.1669, 0.1672, 0.0559], ["Si", 0.3327, 0.5007, 0.056], ["Si", 0.5014, 0.8334, 0.0551], ["Si", 0.4993, 0.333, 0.0564], ["Si", 0.6659, 0.6667, 0.056], ["Si", 0.833, 0.0007, 0.055], ["Si", 0.6676, 0.1662, 0.0561], ["Si", 0.8352, 0.5005, 0.0561], ["Si", 0.9997, 0.8334, 0.0553], ["Si", 0.0013, 0.3333, 0.0544], ["C", 0.1667, 0.5, 0.0698], ["C", 0.3333, 0.8333, 0.0698], ["C", 0.1667, 1.0, 0.0698], ["C", 0.3333, 0.3333, 0.0698], ["C", 0.5, 0.6667, 0.0698], ["C", 0.5, 0.1667, 0.0698], ["C", 0.6667, 0.5, 0.0698], ["C", 0.8333, 0.8333, 0.0698], ["C", 0.6667, 1.0, 0.0698], ["C", 0.8333, 0.3333, 0.0698], ["C", 0.0, 0.6667, 0.0698], ["C", 0.0, 0.1667, 0.0698], ["Si", 0.1667, 0.5, 0.1118], ["Si", 0.3333, 0.8333, 0.1118], ["Si", 0.1667, 1.0, 0.1118], ["Si", 0.3333, 0.3333, 0.1118], ["Si", 0.5, 0.6667, 0.1118], ["Si", 0.5, 0.1667, 0.1118], ["Si", 0.6667, 0.5, 0.1118], ["Si", 0.8333, 0.8333, 0.1118], ["Si", 0.6667, 1.0, 0.1118], ["Si", 0.8333, 0.3333, 0.1118], ["Si", 0.0, 0.6667, 0.1118], ["Si", 0.0, 0.1667, 0.1118], ["C", 0.1667, 0.6667, 0.1259], ["C", 0.3333, 0.0, 0.1259], ["C", 0.1667, 0.1667, 0.1259], ["C", 0.3333, 0.5, 0.1259], ["C", 0.5, 0.8333, 0.1259], ["C", 0.5, 0.3333, 0.1259], ["C", 0.6667, 0.6667, 0.1259], ["C", 0.8333, 0.0, 0.1259], ["C", 0.6667, 0.1667, 0.1259], ["C", 0.8333, 0.5, 0.1259], ["C", 0.0, 0.8333, 0.1259], ["C", 0.0, 0.3333, 0.1259], ["Si", 0.1667, 0.6667, 0.1678], ["Si", 0.3333, 0.0, 0.1678], ["Si", 0.1667, 0.1667, 0.1678], ["Si", 0.3333, 0.5, 0.1678], ["Si", 0.5, 0.8333, 0.1678], ["Si", 0.5, 0.3333, 0.1678], ["Si", 0.6667, 0.6667, 0.1678], ["Si", 0.8333, 0.0, 0.1678], ["Si", 0.6667, 0.1667, 0.1678], ["Si", 0.8333, 0.5, 0.1678], ["Si", 0.0, 0.8333, 0.1678], ["Si", 0.0, 0.3333, 0.1678], ["C", 1.0, 0.5, 0.1816], ["C", 0.1667, 0.8333, 0.1816], ["C", 0.0, 0.0, 0.1816], ["C", 0.1667, 0.3333, 0.1816], ["C", 0.3333, 0.6667, 0.1816], ["C", 0.3333, 0.1667, 0.1816], ["C", 0.5, 0.5, 0.1816], ["C", 0.6667, 0.8333, 0.1816], ["C", 0.5, 1.0, 0.1816], ["C", 0.6667, 0.3333, 0.1816], ["C", 0.8333, 0.6667, 0.1816], ["C", 0.8333, 0.1667, 0.1816], ["Si", 1.0, 0.5, 0.2237], ["Si", 0.1667, 0.8333, 0.2237], ["Si", 0.0, 0.0, 0.2237], ["Si", 0.1667, 0.3333, 0.2237], ["Si", 0.3333, 0.6667, 0.2237], ["Si", 0.3333, 0.1667, 0.2237], ["Si", 0.5, 0.5, 0.2237], ["Si", 0.6667, 0.8333, 0.2237], ["Si", 0.5, 1.0, 0.2237], ["Si", 0.6667, 0.3333, 0.2237], ["Si", 0.8333, 0.6667, 0.2237], ["Si", 0.8333, 0.1667, 0.2237], ["C", 0.1667, 0.6667, 0.2377], ["C", 0.3333, 0.0, 0.2377], ["C", 0.1667, 0.1667, 0.2377], ["C", 0.3333, 0.5, 0.2377], ["C", 0.5, 0.8333, 0.2377], ["C", 0.5, 0.3333, 0.2377], ["C", 0.6667, 0.6667, 0.2377], ["C", 0.8333, 0.0, 0.2377], ["C", 0.6667, 0.1667, 0.2377], ["C", 0.8333, 0.5, 0.2377], ["C", 0.0, 0.8333, 0.2377], ["C", 0.0, 0.3333, 0.2377], ["H", 0.1667, 0.6667, 0.2615], ["H", 0.3333, 0.0, 0.2615], ["H", 0.1667, 0.1667, 0.2615], ["H", 0.3333, 0.5, 0.2615], ["H", 0.5, 0.8333, 0.2615], ["H", 0.5, 0.3333, 0.2615], ["H", 0.6667, 0.6667, 0.2615], ["H", 0.8333, 0.0, 0.2615], ["H", 0.6667, 0.1667, 0.2615], ["H", 0.8333, 0.5, 0.2615], ["H", 0.0, 0.8333, 0.2615], ["H", 0.0, 0.3333, 0.2615], ["O", 0.6456, 0.6266, 0.9191], ["Si", 0.0909, 0.4878, 0.6804], ["O", 0.2011, 0.9032, 0.8076], ["O", 0.3167, 0.681, 0.9661], ["Si", 0.7595, 0.5327, 0.7523], ["O", 0.5158, 0.4985, 0.8051], ["Si", 0.9949, 0.8175, 0.6581], ["Si", 0.2003, 0.7054, 0.9445], ["O", 0.3523, 0.1769, 0.8106], ["O", 0.0483, 0.4733, 0.8717], ["O", 0.9984, 0.8012, 0.6932], ["Si", 0.5192, 0.8526, 0.659], ["O", 0.3503, 0.5528, 0.9228], ["O", 0.4376, 0.6554, 0.8221], ["O", 0.2102, 0.3493, 0.9624], ["O", 0.8507, 0.6778, 0.6443], ["Si", 0.813, 0.6112, 0.8488], ["P", 0.0183, 0.3236, 0.8834], ["P", 0.0098, 0.6913, 0.7161], ["Si", 0.6517, 0.0296, 0.7135], ["O", 0.6282, 0.7404, 0.7512], ["O", 0.6311, 0.0329, 0.9164], ["O", 0.7044, 0.8123, 0.9623], ["O", 0.0592, 0.2077, 0.7437], ["Si", 0.8888, 0.4645, 0.8023], ["O", 0.0772, 0.6149, 0.6971], ["Si", 0.3679, 0.5111, 0.7994], ["Si", 0.7636, 0.7949, 0.7737], ["O", 0.7855, 0.4736, 0.8279], ["O", 0.3317, 0.3261, 0.6876], ["P", 0.4, 0.9285, 0.7451], ["O", 0.7132, 0.7957, 0.8073], ["O", 0.4903, 0.5888, 0.7067], ["Si", 0.0357, 0.0916, 0.7699], ["P", 0.2833, 0.0522, 0.791], ["O", 0.1221, 0.3129, 0.9027], ["O", 0.1521, 0.2925, 0.6436], ["O", 0.323, 0.1501, 0.9652], ["O", 0.3632, 0.9611, 0.7152], ["O", 0.1688, 0.8221, 0.9645], ["O", 0.8187, 0.6786, 0.7716], ["O", 0.5328, 0.0117, 0.6442], ["O", 0.5826, 0.0151, 0.7452], ["O", 0.1484, 0.7385, 0.8564], ["Si", 0.4724, 0.9912, 0.9291], ["O", 0.6709, 0.628, 0.8526], ["O", 0.3886, 0.0366, 0.7694], ["O", 0.8034, 0.4304, 0.7705], ["O", 0.0257, 0.4872, 0.6468], ["O", 0.1387, 0.8228, 0.6438], ["Si", 0.9873, 0.184, 0.7112], ["O", 0.4783, 0.5216, 0.6479], ["O", 0.997, 0.2406, 0.8533], ["O", 0.0136, 0.0313, 0.9653], ["O", 0.4302, 0.1105, 0.9169], ["O", 0.368, 0.7341, 0.6438], ["O", 0.5057, 0.0221, 0.9648], ["O", 0.2069, 0.4067, 0.8117], ["Si", 0.0883, 0.7574, 0.8242], ["O", 0.9909, 0.9591, 0.6439], ["Si", 0.0395, 0.2886, 0.8183], ["O", 0.0462, 0.5422, 0.9634], ["O", 0.3696, 0.325, 0.9229], ["O", 0.8175, 0.0646, 0.7127], ["O", 0.0825, 0.7623, 0.7432], ["O", 0.903, 0.8213, 0.9277], ["Si", 0.0484, 0.622, 0.8818], ["O", 0.8881, 0.9472, 0.7618], ["O", 0.8659, 0.2613, 0.8999], ["O", 0.9392, 0.7575, 0.8323], ["O", 0.3506, 0.7828, 0.7568], ["O", 0.6496, 0.8402, 0.6434], ["Si", 0.8007, 0.1279, 0.9241], ["O", 0.0026, 0.3335, 0.6972], ["O", 0.6545, 0.3037, 0.6446], ["O", 0.0121, 0.144, 0.8016], ["O", 0.3439, 0.8326, 0.924], ["O", 0.6603, 0.1647, 0.6934], ["O", 0.8866, 0.0433, 0.9167], ["O", 0.0424, 0.6162, 0.8035], ["Si", 0.6744, 0.1767, 0.6589], ["O", 0.1545, 0.0551, 0.9167], ["O", 0.0685, 0.1229, 0.6894], ["O", 0.8115, 0.1722, 0.6441], ["P", 0.7504, 0.7166, 0.9411], ["O", 0.4771, 0.4919, 0.9649], ["O", 0.8839, 0.5955, 0.8795], ["Si", 0.3177, 0.1561, 0.9293], ["Si", 0.3911, 0.4938, 0.6802], ["O", 0.2869, 0.1445, 0.646], ["O", 0.0969, 0.652, 0.9152], ["Si", 0.5903, 0.6515, 0.8244], ["O", 0.7954, 0.6353, 0.9648], ["O", 0.1667, 0.0563, 0.7697], ["O", 0.592, 0.4762, 0.7439], ["O", 0.8467, 0.5696, 0.7197], ["O", 0.8241, 0.1718, 0.9599], ["O", 0.9277, 0.3375, 0.8067], ["O", 0.3679, 0.5133, 0.7627], ["P", 0.3487, 0.4393, 0.9405], ["Si", 0.2036, 0.2075, 0.6672], ["O", 0.5574, 0.8834, 0.6927], ["Si", 0.5132, 0.5752, 0.7422], ["Si", 0.9957, 0.9966, 0.9303], ["O", 0.2571, 0.5255, 0.6784]]}, "definitions": "The barrier for holes is the channel's valence edge less the insulator's, and that for electrons is the insulator's conduction edge less the channel's. By our own rule, the glass's valence edge passes over one filled level for every 20 anions, which in oxides usually puts it 0.2 to 0.7 eV under the highest, and with nitrogen can put it further. Its conduction edge passes over up to as many empty levels that are spread over fewer than ten atoms.", "run_times": ["r²SCAN and HSE06 on the channel's crystal (8 atoms): 8 s on 16 vCPUs (Intel Xeon).", "melt, quench and vibrations of the glass with PET-MAD, 6 runs (124 atoms): 1,257 to 6,115 s each on 4 vCPUs (AMD EPYC, Intel Xeon).", "r²SCAN relaxation of the glass in the DFT code, 6 runs (124 atoms): 129 to 330 s each on 16 vCPUs (AMD EPYC, Intel Xeon).", "levels of the glass in the DFT code, once with HSE06 and twice with dielectric-dependent PBE0, 6 runs (124 atoms): 301 to 378 s each on 16 vCPUs (AMD EPYC).", "melt and quench of the insulator on the channel with PET-MAD, 10 runs (273 atoms): 1,399 to 3,862 s each on 16 vCPUs (AMD EPYC, Intel Xeon).", "r²SCAN relaxation of the stack in the DFT code, 10 runs (369 atoms): 152 to 382 s each on 16 vCPUs (AMD EPYC, Intel Xeon)."]}